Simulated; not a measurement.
{"formula": "Ta6NbMo5", "space_group": "Cmmm", "property": "Bader charges", "method": {"name": "r²SCAN, with Bader's analysis of the density", "program": "our DFT code", "known_error": "In our tests on over 100 crystals, our DFT code's and VASP's mean charges of an element differed by 0.01 e in the median, and by about 0.3 e at most, in perchlorates, where our DFT code's match a calculation with all the electrons."}, "notes": ["Sites are numbered by element in the order of the structure's list, and are given only where an element's atoms differ by 0.05 e or more.", "A Bader charge is not an oxidation state: in a salt it's usually smaller, and in an alloy it also counts how the atoms share the space.", "Our own script averages the atoms' charges, and gives any maximum of the density on a bond between two like atoms of a non-metal or metalloid to those atoms.", "Electrons between the atoms, as in an electride, count as an atom's unless the density has a maximum there.", "The values leave out spin–orbit coupling."], "structure": {"cell": {"a": 4.571, "b": 13.66, "c": 6.474}, "sites": [["Ta", "4k", 0, 0, 0.2539], ["Ta", "8n", 0, 0.3313, 0.2525], ["Nb", "2b", 0.5, 0, 0], ["Mo", "2c", 0.5, 0, 0.5], ["Mo", "4i", 0, 0.1658, 0], ["Mo", "4j", 0, 0.167, 0.5]], "relaxed_in": "r²SCAN", "starting_structure": "a calculated one from the Alexandria database"}, "values": {"mean_charges_e": {"Ta": 0.46, "Nb": 0.21, "Mo": -0.59}, "charges_of_unlike_sites_e": {"Ta1": 0.41, "Ta2": 0.48, "Mo1": -0.61, "Mo2": -0.63, "Mo3": -0.55}, "mean_basin_volumes_Å3": {"Ta": 16.0, "Nb": 16.1, "Mo": 18.0}}, "ground_state": {"method": "r²SCAN", "program": "our DFT code", "energy_above_hull_meV_per_atom": 17, "magnetic_order": "none"}, "run_times": {"this_property": ["Our DFT code, r²SCAN single point with Bader charges (12 atoms, 432 k-points): 72 s on 4 vCPUs (AMD EPYC)."]}}